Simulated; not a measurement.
{"property": "capture of carriers at a defect's level", "host": "monoclinic ZrO₂", "formula": "ZrO2", "space_group": "P2_1/c", "defect": "As on a site of O", "symbol": "As_O", "level": "(+6/+5)", "lies_on": "site 2 of O's 2 kinds (3 Zr at a mean 2.09 Å in the crystal)", "method": "Every value is calculated by DFT, and not measured, in our plane-wave PAW DFT code. Each is under its method's name: the screened hybrid HSE06; DD-r²SCAN, which is r²SCAN with a share of 1/ε∞ = 0.206 of unscreened exact exchange; the middle-range hybrid HISS; or plain r²SCAN, whose gap is too narrow. The cell has 144 sites, on r²SCAN's lattice, with one mean-value k-point and smooth cutoffs centred on 510 eV (HSE06 and HISS) and 540 eV (DD-r²SCAN and r²SCAN). Each charge's start came from a search of many sites, shapes and spins in r²SCAN and HSE06. HSE06 relaxed those starts. To find two states that a downhill path joins, one charge's structure is then given the other charge and relaxed. Each method relaxed both states at those spins, and followed each along the line through the minima, with closed shells kept unpolarised. Lower electronic states were searched for at both minima's structures, and not at the other points. The points take a looser SCF tolerance than the default, which moved a test's energy by under 0.2 meV. Where the carrier leaves its orbital on the defect, the difference of the two curves is extended as a straight line. Levels have Kumagai and Oba's correction (Phys. Rev. B 89, 195205), and count from that method's own band edges. The ions beyond the cell are added, as a second vibration that a point charge displaces, to the relaxation energies, Huang–Rhys factors, light, barriers and cross-sections. Cross-sections follow Alkauskas, Yan and Van de Walle (Phys. Rev. B 90, 075202), on each method's anharmonic curves. All take HSE06's electron–phonon coupling with the bands within 26 meV of the edge, uncorrected for the cell's charge, and a point charge's Sommerfeld factor at HSE06's harmonic mean mass. That analysis is by our own code. There is no spin–orbit coupling, dispersion term, vibrational entropy or narrowing of the gap by vibrations.", "lab_check": {"result": "This kind missed most of the marks that were set before it was compared with measurements. Only its levels passed. The figures are HSE06's, mostly for Si, Ge and GaN, and no gate oxide or silicon nitride was checked.", "levels": "Passed in HSE06 and DD-r²SCAN, and missed in the other two. 55 of 57 were found, and missed by 0.13 eV on average (10% of the gap), and by up to 0.67. DD-r²SCAN's missed by 0.13, HISS's by 0.18 and r²SCAN's by 0.28. Differences within a host missed by 0.14 eV, which is 90% of their mean size, though those over 0.2 eV had the right sign in 93% of pairs. The only three in oxides (Ga₂O₃ and ZnO) were all about 0.4 eV too shallow (34 to 71% of their depth). HSE06's gaps of GaN and AlN are 8% too narrow, and the other hybrids' 5 to 16% too wide. Oxides' gaps may be further off.", "relaxation_energies": "Missed. 20 were too large by 0.17 eV on average (53% of the measured mean), as an offset and not a factor, and the other hybrids' were larger still. In GaN about 0.07 eV of that comes from how the measured ones are defined. Changes within a host were good to 28%, and those over 0.1 eV had the right sign in 96% of pairs. Ten phonon energies were 37% too low, largely as they leave out the ions beyond the cell.", "light": "Missed. All 16 energies were too low, by 0.45 eV on average (17%; DD-r²SCAN's missed by 12% and HISS's by 11%) and by up to 1.3 in ZnO, though changes over 0.2 eV within a host all had the right sign. Ten widths in GaN were within 11% on average, but their order was unreliable.", "cross_sections": "Missed badly. 30 of 44 got a value. The 16 that release under three times their relaxation energy were off by a median factor of 10, and by up to 10⁵. The other 14 were off by a median factor of about 6,000, and by up to 10¹⁰ or more, nearly all too low, as were all 7 at attractive centres.", "barriers": "Missed. The cross-sections' own had a value for only 11, which missed by 0.02 eV on average, or as much as their size. Of the 16 classical barriers on the curves, 8 were under 0.1 eV, and the rest were 0.12 to 2.3 eV. So a high barrier or a small cross-section here doesn't show that the real capture is slow."}, "known_error": "A random sample, of 69 levels of 25 defects, was repeated in HSE06 in a cell about twice as large, at one k-point. In gaps over 2 eV the levels moved by 0.3% of the gap on average, the relaxation energies by 1.5% of their mean and the barriers by 5% of theirs. In narrower gaps those were 1.3%, 7% and 27%, the last mostly in a few cases. Cross-sections typically moved under twofold, but at worst by over 10⁵ (in Ge). By the later, fuller set of those repeats, about one in nine distances between the minima, and one in seven Huang–Rhys factors, moved by 10% or more. Searching 26 crossings in all coordinates changed their barriers by about 20% of their mean, and lowered 5 by over 0.1 eV. In a small cell, VASP's HSE06 repeated 172 sums of the two relaxation energies to 0.3% of their mean in the wider gaps, and to 0.5% in the narrower. In one more it ended in another electronic state, and was 55% higher. A barrier that rests on an extended curve is rough. Searching 47 defects again, with three times the random moves, found a state that was over 0.1 eV lower at 5 of their 154 stable charges (3%), all in oxides.", "definitions": "Q is the mass-weighted distance along the straight line from the higher charge's minimum (x = 0) to the lower's (x = 1). A charge's relaxation energy is its energy at the other's structure above its own minimum. Its phonon energy is from the cell's curvature along Q about that minimum, and its Huang–Rhys factor counts the phonons in its relaxation. A barrier on the curves is the least classical energy at which the two states meet, with the carrier at its band's edge. Tunnelling or a crossing off the line can make a real activation energy far lower, and a repulsive centre's field adds to it. Marcus's is (released − λ)²/4λ, for the mean relaxation energy λ, where the two are within twofold. A capture is inverted if it releases more than the final charge's relaxation energy. Light's energies are vertical ones, between the level and that band's edge. They're given where they lie in the gap and both charges keep the carrier on the defect, and don't show that it glows. A width is at half height, for a Gaussian. It takes one vibration along the line for all those in the cell, and so is narrower than they would give wherever soft and stiff ones both take part. A cross-section is for direct capture by many phonons alone, into one final structure, and is the coefficient over √(3kT/m), with the density-of-states mass. It leaves out capture through excited or hydrogen-like states, other vibrations, Auger capture and light, so a real one can be far larger. The carrier is taken to be in its band, though many oxides trap holes by themselves. A host's atom between the sites, with an empty site beside it, has sometimes just swung aside by about 1 Å, with its bonds whole. A small v is a vacancy.", "notes_with_values_in_HSE06_unless_they_name_another_method": ["In this host HSE06 traps a hole with no defect, about 0.18 eV from its band's edge. So a defect binds one only by as much as its level is deeper than that.", "Some of these results are doubtful; see the notes after them."], "band_gap_eV": {"HSE06": 5.29, "DD-r²SCAN": 6.01, "HISS": 6.14, "r²SCAN": 4.15}, "level_above_valence_band_eV": {"HSE06": 0.02, "DD-r²SCAN": 0.38, "HISS": 0.44, "r²SCAN": -0.65}, "distance_between_the_minima_u½Å": {"HSE06": 2.38, "DD-r²SCAN": 2.4, "HISS": 2.46, "r²SCAN": 2.27}, "longest_move_of_an_atom_Å": {"HSE06": 0.16, "DD-r²SCAN": 0.16, "HISS": 0.18, "r²SCAN": 0.14}, "part_of_each_relaxation_energy_from_ions_beyond_the_cell_eV": 0.27, "states": [{"charge": 6, "net_spin_μB": 1, "structure_in_HSE06": "One As lies between the sites, with 4 O at 1.75 to 1.83 Å and 2 Zr at 2.69 to 2.74 Å. A 3-fold site of O is empty, 1.90 Å from the As. Of the host's other atoms, these have drawn apart: O–Zr from 2.17 to 3.13 Å.", "relaxation_is_a_rough_one_from_an_extended_curve_in": "HSE06 and r²SCAN", "relaxation_energy_eV": {"HSE06": 1.08, "DD-r²SCAN": 1.11, "HISS": 1.24, "r²SCAN": 0.84}, "phonon_energy_meV": {"HSE06": 37, "DD-r²SCAN": 38, "HISS": 39, "r²SCAN": 33}, "Huang_Rhys_factor": {"HSE06": 25.0, "DD-r²SCAN": 25.0, "HISS": 28.0, "r²SCAN": 21.0}}, {"charge": 5, "net_spin_μB": 0, "structure_in_HSE06": "One As lies between the sites, with 4 O at 1.78 to 2.03 Å and 2 Zr at 2.63 to 2.70 Å. A 3-fold site of O is empty, 1.77 Å from the As. Of the host's other atoms, these have drawn apart: O–Zr from 2.17 to 3.04 Å.", "relaxation_energy_eV": {"HSE06": 1.31, "DD-r²SCAN": 1.37, "HISS": 1.47, "r²SCAN": 1.14}, "phonon_energy_meV": {"HSE06": 39, "DD-r²SCAN": 39, "HISS": 40, "r²SCAN": 37}, "Huang_Rhys_factor": {"HSE06": 30.0, "DD-r²SCAN": 31.0, "HISS": 33.0, "r²SCAN": 27.0}}], "electron_capture": {"reaction": "As_O(+6) + e⁻ → As_O(+5)", "centre": "attractive", "energy_released_eV": {"HSE06": 5.27, "DD-r²SCAN": 5.63, "HISS": 5.69, "r²SCAN": 4.8}, "barrier_rests_on_an_extended_curve_in": "r²SCAN", "barrier_on_the_curves_eV": {"HSE06": "over 2.5", "DD-r²SCAN": "over 2.5", "HISS": "over 2.5", "r²SCAN": "over 2.5"}, "Marcus's_barrier_eV": {"HSE06": "over 2.5", "DD-r²SCAN": "over 2.5", "HISS": "over 2.5", "r²SCAN": "over 2.5"}, "emitted_light_eV": {"HSE06": 3.96, "DD-r²SCAN": 4.26, "HISS": 4.22, "r²SCAN": 3.66}, "its_width_at_0_K_eV": {"HSE06": 0.61, "DD-r²SCAN": 0.63, "HISS": 0.65, "r²SCAN": 0.58}, "doubts_on_the_cross_section": "In HSE06 the capture releases over three times its relaxation energy, where one vibration gives far too little, and other routes usually take over. The coupling along the line is very weak, as it is where symmetry forbids it, so other vibrations, or a band just past the edge, may carry the capture. An attractive centre often captures much faster through its hydrogen-like states.", "direct_multiphonon_cross_section_at_300_K_cm²": {"HSE06": "under 1e-24", "DD-r²SCAN": "under 1e-24", "HISS": "under 1e-24", "r²SCAN": "under 1e-24"}, "in_HSE06": {"coupling_eV_per_u½Å": 0.0039, "coupling_taken_at": "As_O(+6)", "Sommerfeld_factor_at_300_K": 58.0}}, "hole_capture": {"reaction": "As_O(+5) + h⁺ → As_O(+6)", "centre": "repulsive", "energy_released_eV": {"HSE06": 0.02, "DD-r²SCAN": 0.38, "HISS": 0.44, "r²SCAN": -0.65}, "Marcus's_barrier_eV": {"HSE06": 0.29, "DD-r²SCAN": 0.15, "HISS": 0.15, "r²SCAN": 0.68}, "absorbed_light_that_frees_the_carrier_eV": {"HSE06": 1.33, "DD-r²SCAN": 1.75, "HISS": 1.91, "r²SCAN": 0.49}, "no_cross_section": "No usable electron–phonon coupling was obtained."}, "agreement_between_methods": {"the_level_lies": {"in the gap's lower half": "HSE06, DD-r²SCAN and HISS", "outside the gap": "r²SCAN"}, "the_lower_barrier_on_the_curves_is": {"the hole's": "HSE06, DD-r²SCAN, HISS and r²SCAN"}, "the_electron's_capture_is": {"inverted": "HSE06, DD-r²SCAN, HISS and r²SCAN"}, "the_hole's_capture_is": {"not inverted": "HSE06, DD-r²SCAN, HISS and r²SCAN"}, "range_of_λ_among_the_hybrids_as_percent_of_its_mean": 12}, "atoms_in_HSE06": {"orbital_that_takes_the_carrier": "By Löwdin's projections at x = 0.5 and one k-point, which can make like atoms differ, it has 26% on As1 (mostly p), 23% on O4 (mostly p), 15% on O3 (mostly p) and 5% on O5 (mostly p), and 3% on the half of the atoms that is furthest from the defect.", "bonds_and_near_distances_that_change_most_Å_from_+6_to_+5": ["O4–As1 1.832 → 2.028", "Zr5–O4 2.314 → 2.160", "O4–Zr6 2.339 → 2.207", "Zr3–As1 2.736 → 2.634", "Zr4–O3 2.428 → 2.332", "Zr7–O5 2.391 → 2.312"], "columns": "atom | place at x = 0, in Å from the defect's middle | move to x = 1, in Å | moments at x = 0 and 1, in μB | Bader charges likewise", "nearest_atoms": ["As1 | 0.29 0.81 -0.40 | -0.02 -0.14 0.03 | 0.28 0.00 | 2.14 1.76", "O1 | 0.62 2.36 -1.14 | -0.04 -0.08 0.05 | 0.00 0.00 | -1.31 -1.31", "O2 | 1.87 0.03 -0.32 | 0.06 -0.04 -0.03 | 0.04 0.00 | -1.32 -1.33", "O3 | 0.07 0.10 -2.04 | 0.08 -0.04 -0.09 | 0.18 0.00 | -1.26 -1.34", "O4 | 0.24 1.66 1.22 | 0.05 0.10 0.12 | 0.24 0.00 | -1.24 -1.33", "Zr1 | 1.59 -2.04 0.80 | -0.01 0.00 0.00 | 0.01 0.00 | 2.68 2.68", "O5 | -2.39 -0.44 -0.40 | -0.08 0.02 -0.04 | 0.06 0.00 | -1.39 -1.40", "O6 | 0.60 -2.43 -1.05 | -0.01 -0.02 0.00 | 0.01 0.00 | -1.34 -1.35", "Zr2 | -1.18 -1.70 -1.61 | 0.00 0.04 -0.01 | 0.01 0.00 | 2.71 2.70", "Zr3 | -1.84 0.76 1.32 | 0.07 0.01 -0.04 | 0.06 0.00 | 2.64 2.63", "O7 | -0.67 -0.14 2.75 | 0.02 -0.01 0.00 | 0.00 0.00 | -1.35 -1.35", "Zr4 | 2.20 1.25 -2.24 | -0.05 -0.01 0.01 | 0.00 0.00 | 2.65 2.67", "O8 | 0.21 -3.29 1.47 | 0.00 0.00 0.01 | 0.00 0.00 | -1.32 -1.32", "O9 | -2.15 2.15 -0.26 | -0.02 0.02 0.00 | 0.02 0.00 | -1.38 -1.38", "Zr5 | 1.55 3.49 0.67 | -0.03 -0.07 0.03 | 0.01 0.00 | 2.74 2.75", "Zr6 | 1.01 1.06 3.35 | -0.01 0.04 -0.03 | 0.01 0.00 | 2.76 2.76", "Zr7 | -3.30 1.14 -1.95 | -0.01 0.00 0.01 | 0.00 0.00 | 2.74 2.74"]}, "curves_in_HSE06": {"columns": "x | Q in u½Å | the cell's energy in eV above its own minimum, of As_O(+6) | of As_O(+5). Brackets mark a point that the curve leaves out, as one charge's electrons are changing their state there or before it, and a dash one that wasn't obtained.", "points": ["-1.56 | -3.72 | 2.605 | 6.785", "-1.17 | -2.78 | 1.412 | 4.936", "-0.79 | -1.87 | 0.615 | 3.358", "-0.40 | -0.95 | 0.153 | 2.059", "0.00 | 0.00 | 0.000 | 1.042", "0.25 | 0.59 | 0.055 | 0.583", "0.50 | 1.19 | 0.213 | 0.257", "0.75 | 1.78 | 0.461 | 0.064", "1.00 | 2.38 | (0.766) | 0.000", "1.37 | 3.26 | (0.931) | 0.137", "1.77 | 4.22 | – | 0.596", "2.19 | 5.21 | – | 1.396", "2.63 | 6.27 | – | 2.595"]}, "host_crystal": {"primitive_cell_Å": ["5.1534 0.0000 -0.0098", "0.0000 5.2249 0.0000", "-0.8617 0.0000 5.2606"], "supercell_matrix": [[-1, -2, -1], [1, -2, 1], [-2, 1, 1]], "nearest_image_Å": 12.5, "means_over_directions_in_r²SCAN": {"optical_permittivity": 4.86, "static_permittivity": 20.1, "mean_longitudinal_optical_phonon_meV": 87}, "masses_of_one_band_and_valley_in_HSE06": {"electron": {"density_of_states": 3.1, "harmonic_mean": 1.4}, "hole": {"density_of_states": 3.3, "harmonic_mean": 2.6}}}, "notes_on_the_results": {"notes_with_values_in_HSE06_unless_they_name_another_method": ["This As_O(+6) lies 0.23 eV above the lowest that was found at that charge, and so is metastable. The level between the two charges' lowest states is at 0.25 eV from the valence band's edge.", "In As_O(+6), As has left its site.", "As_O(+6) is never the lowest charge (a negative U), by at least 1.10 eV: +7 and +5 are equal at 1.35 eV from the valence band's edge.", "In As_O(+5), As has left its site.", "In HSE06, DD-r²SCAN, HISS and r²SCAN the charge correction of As_O(+6) is large or fits poorly, so the level is less sure.", "In r²SCAN the level lies outside the gap, so one of the two charges would give up its carrier to a band.", "With no defect, this host traps two holes in HSE06 as an O–O bond, and this level is little deeper than that, if at all. "]}, "run_times": ["HSE06 relaxation and search for lower electronic states in our DFT code, 4 runs (144 atoms): 24 to 28 s each on one H100.", "HSE06 in our DFT code: both charges' relaxations, the points of both curves, and the searches for lower electronic states (144 atoms): 157 s on one H100.", "HSE06 relaxation of the perfect supercell, and band edges in the primitive cell, in our DFT code (144 atoms): 16 s on one H200.", "HSE06 electron–phonon couplings with the band edges in our DFT code (144 atoms): 117 s on one H100.", "DD-r²SCAN in our DFT code: both charges' relaxations, the points of both curves, and the searches for lower electronic states (144 atoms): 202 s on one H100.", "DD-r²SCAN relaxation of the perfect supercell, and band edges in the primitive cell, in our DFT code (144 atoms): 24 s on one H200.", "HISS in our DFT code: both charges' relaxations, the points of both curves, and the searches for lower electronic states (144 atoms): 223 s on one H100.", "HISS relaxation of the perfect supercell, and band edges in the primitive cell, in our DFT code (144 atoms): 33 s on one H200.", "r²SCAN in our DFT code: both charges' relaxations, the points of both curves, and the searches for lower electronic states (144 atoms): 932 s on 32 vCPUs (AMD EPYC 9755).", "r²SCAN relaxation of the perfect supercell, and band edges in the primitive cell, in our DFT code (144 atoms): 12 s on 32 vCPUs (AMD EPYC)."]}